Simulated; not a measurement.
{"formula": "AgScP2O7", "space_group": "C2", "property": "infrared spectrum", "method": {"name": "r²SCAN, from the harmonic vibrations at Γ and the Born charges", "program": "dft", "known_error": "In our tests of r²SCAN on 200 measured infrared and Raman lines of 41 crystals, half of the frequencies were within 1.6% and nine in ten within 7%, soft ones worst, but no intensity was compared with a measurement."}, "notes": ["By symmetry, the optical modes are 14A + 16B, seen in both Raman and infrared spectra.", "Only a few kinds of bond are examined in naming a mode's motion, so it may also stretch others.", "The lines are at their harmonic, transverse frequencies. Stability away from Γ wasn't calculated. Intensities are areas, averaged over directions and for a mole of the formula as it's written. A relative one has the largest as 100. Brackets give the direction of the field that is absorbed. Only the main shares of the kinetic energy are given.", "The remaining notes are on the crystal's structure and ground state.", "r²SCAN puts Cu's and Ag's filled d levels too high, so such a compound's gap is typically 0.8 to 1.5 eV too narrow, and can close."], "caution": "Some of these results are doubtful; see the notes after them.", "values": {"infrared_active_lines": 30, "strongest_line_cm-1": 1098, "its_intensity_km_per_mol": 1569, "total_intensity_km_per_mol": 10308, "highest_polar_longitudinal_frequency_cm-1": 1230, "lines": [{"frequency_cm-1": 36, "symmetry": "B (⊥ b)", "relative_intensity": 1, "raman_active": true, "kinetic_energy": "Ag 66%, O 19%"}, {"frequency_cm-1": 91, "symmetry": "A (∥ b)", "relative_intensity": 0, "raman_active": true, "kinetic_energy": "Ag 44%, O 39%"}, {"frequency_cm-1": 102, "symmetry": "B (⊥ b)", "relative_intensity": 0, "raman_active": true, "kinetic_energy": "Ag 46%, O 31%"}, {"frequency_cm-1": 143, "symmetry": "B (⊥ b)", "relative_intensity": 0, "raman_active": true, "kinetic_energy": "O 84%", "motion": "bends P₂O₇ groups"}, {"frequency_cm-1": 162, "symmetry": "A (∥ b)", "relative_intensity": 0, "raman_active": true, "kinetic_energy": "O 87%", "motion": "bends P₂O₇ groups"}, {"frequency_cm-1": 186, "symmetry": "B (⊥ b)", "relative_intensity": 0, "raman_active": true, "kinetic_energy": "O 94%", "motion": "turns P₂O₇ groups"}, {"frequency_cm-1": 210, "symmetry": "A (∥ b)", "relative_intensity": 0, "raman_active": true, "kinetic_energy": "O 70%"}, {"frequency_cm-1": 228, "symmetry": "A (∥ b)", "relative_intensity": 11, "raman_active": true, "kinetic_energy": "O 62%, P 18%, Sc 16%"}, {"frequency_cm-1": 251, "symmetry": "B (⊥ b)", "relative_intensity": 25, "raman_active": true, "kinetic_energy": "O 41%, Sc 38%, P 17%"}, {"frequency_cm-1": 276, "symmetry": "B (⊥ b)", "relative_intensity": 39, "raman_active": true, "kinetic_energy": "Sc 56%, O 41%"}, {"frequency_cm-1": 301, "symmetry": "B (⊥ b)", "relative_intensity": 21, "raman_active": true, "kinetic_energy": "O 62%, Sc 26%", "motion": "turns P₂O₇ groups"}, {"frequency_cm-1": 311, "symmetry": "A (∥ b)", "relative_intensity": 34, "raman_active": true, "kinetic_energy": "O 54%, Sc 41%", "motion": "stretches Sc–O"}, {"frequency_cm-1": 368, "symmetry": "B (⊥ b)", "relative_intensity": 14, "raman_active": true, "kinetic_energy": "O 79%, Sc 18%", "motion": "bends P₂O₇ groups"}, {"frequency_cm-1": 369, "symmetry": "A (∥ b)", "relative_intensity": 1, "raman_active": true, "kinetic_energy": "O 88%", "motion": "bends P₂O₇ groups"}, {"frequency_cm-1": 417, "symmetry": "B (⊥ b)", "relative_intensity": 0, "raman_active": true, "kinetic_energy": "O 95%", "motion": "bends P₂O₇ groups"}, {"frequency_cm-1": 438, "symmetry": "A (∥ b)", "relative_intensity": 0, "raman_active": true, "kinetic_energy": "O 89%", "motion": "bends P₂O₇ groups"}, {"frequency_cm-1": 481, "symmetry": "B (⊥ b)", "relative_intensity": 36, "raman_active": true, "kinetic_energy": "O 58%, P 40%", "motion": "bends P₂O₇ groups"}, {"frequency_cm-1": 490, "symmetry": "A (∥ b)", "relative_intensity": 5, "raman_active": true, "kinetic_energy": "O 95%", "motion": "bends P₂O₇ groups"}, {"frequency_cm-1": 523, "symmetry": "A (∥ b)", "relative_intensity": 0, "raman_active": true, "kinetic_energy": "O 68%, P 31%", "motion": "bends P₂O₇ groups"}, {"frequency_cm-1": 537, "symmetry": "B (⊥ b)", "relative_intensity": 3, "raman_active": true, "kinetic_energy": "O 65%, P 29%", "motion": "bends P₂O₇ groups"}, {"frequency_cm-1": 572, "symmetry": "B (⊥ b)", "relative_intensity": 23, "raman_active": true, "kinetic_energy": "O 70%, P 27%", "motion": "bends P₂O₇ groups"}, {"frequency_cm-1": 590, "symmetry": "A (∥ b)", "relative_intensity": 2, "raman_active": true, "kinetic_energy": "O 66%, P 32%", "motion": "bends P₂O₇ groups"}, {"frequency_cm-1": 711, "symmetry": "A (∥ b)", "relative_intensity": 9, "raman_active": true, "kinetic_energy": "P 54%, O 46%", "motion": "stretches P–O symmetrically"}, {"frequency_cm-1": 903, "symmetry": "B (⊥ b)", "relative_intensity": 99, "raman_active": true, "kinetic_energy": "O 81%, P 19%", "motion": "stretches P–O"}, {"frequency_cm-1": 1024, "symmetry": "B (⊥ b)", "relative_intensity": 7, "raman_active": true, "kinetic_energy": "O 97%", "motion": "stretches P–O"}, {"frequency_cm-1": 1044, "symmetry": "A (∥ b)", "relative_intensity": 48, "raman_active": true, "kinetic_energy": "O 63%, P 37%", "motion": "stretches P–O antisymmetrically"}, {"frequency_cm-1": 1061, "symmetry": "B (⊥ b)", "relative_intensity": 81, "raman_active": true, "kinetic_energy": "O 60%, P 40%", "motion": "stretches P–O antisymmetrically"}, {"frequency_cm-1": 1075, "symmetry": "A (∥ b)", "relative_intensity": 26, "raman_active": true, "kinetic_energy": "O 81%, P 19%", "motion": "stretches P–O"}, {"frequency_cm-1": 1098, "symmetry": "B (⊥ b)", "relative_intensity": 100, "raman_active": true, "kinetic_energy": "O 56%, P 44%", "motion": "stretches P–O antisymmetrically"}, {"frequency_cm-1": 1106, "symmetry": "A (∥ b)", "relative_intensity": 68, "raman_active": true, "kinetic_energy": "O 57%, P 43%", "motion": "stretches P–O antisymmetrically"}]}, "structure": {"cell": {"a": 6.813, "b": 8.518, "c": 4.669, "beta": 100.95}, "sites": [["Ag", "2a", 0, 0, 0], ["Sc", "2a", 0, 0.6177, 0], ["P", "4c", 0.2007, 0.2852, 0.417], ["O", "2b", 0, 0.212, 0.5], ["O", "4c", 0.1481, 0.7913, 0.2994], ["O", "4c", 0.1498, 0.443, 0.2728], ["O", "4c", 0.2385, 0.6635, 0.7899]], "relaxed_in": "r²SCAN", "starting_structure": "a calculated one from the Open Quantum Materials Database"}, "ground_state": {"method": "r²SCAN", "program": "dft", "energy_above_hull_meV_per_atom": 15, "magnetic_order": "none"}, "notes_on_the_results": {"notes": ["The second strongest line, at 903 cm⁻¹, is 99% as strong as the strongest, so a small error could make them change places.", "The Born charges, as means over directions and each element's atoms, are 1.31 for Ag, 4.20 for Sc, 4.05 for P and −1.94 for O. A line's dipole needn't follow from the mean Born charges, since their principal values run from −3.53 to −1.11 for O.", "The remaining notes are on the crystal's structure and ground state.", "The crystal lies 15 meV per atom above another structure of this formula, one built by analogy with a form of AgInP₂O₇, in space group P2_1/c."]}, "run_times": {"this_property": ["r²SCAN DFPT Γ-point phonons, permittivity and Born charges with their ground state (11 atoms, 75 k-points, further k-points of its own for the field's response): 22 s on 16 vCPUs (Intel Xeon)."]}}